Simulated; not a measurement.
{"formula": "VNi2Rh6", "space_group": "C2/m", "property": "orbital make-up of the electronic states", "method": {"name": "r²SCAN, with Löwdin's projections of the states", "program": "our DFT code", "known_error": "In our tests on 61 crystals, our DFT code and VASP agreed within 0.05 eV on a centre and 1 point on a share nine times in ten, but another choice of orbitals often changes a share by 10 to 60% of itself, and typically moves a centre by 0.1 eV, or by 0.3 for an early metal's d and 0.7 for a metal's p."}, "notes": ["Our DFT code projects the states on free atoms' orbitals, made orthogonal by Löwdin's method, and our own script averages over energy, so counts and shares are approximate.", "A shell's centre is the mean energy of the middle 80% of its filled states, over all its element's atoms, and its marks are the means around their 10% and 90% points. Its count includes its share of the bonds, so a formally empty shell has one too.", "Energies are from the Fermi level, and states are counted down to −12 eV, or −17 for V 3d. A shell may have gaps between its marks, so its centre is a mean and needn't be a level. Weight in a distant band can pull a mark far out, and the centre too.", "Densities of states are of both spins, and are converged to about 5%, except beside narrow peaks and in dips. Those at the Fermi level are averaged over about 0.1 eV, so beside a steep edge they take in its tail.", "The rest of the states lies in shells that aren't named, such as most elements' outer s, or in no orbital, as between the atoms. Most metals' empty p shells aren't projected on, so their neighbours' counts and shares take in part of that weight.", "The remaining notes are on the crystal's structure and ground state.", "r²SCAN can give a metal moments that are too large, or that the real one lacks, and can choose the wrong order."], "caution": "The crystal's structure or ground state is in some doubt; see the notes after the results.", "structure": {"cell": {"a": 8.263, "b": 3.761, "c": 7.854, "beta": 106.79}, "sites": [["V", "2a", 0, 0, 0], ["Ni", "4i", 0.331, 0, 0.7799], ["Rh", "4i", 0.0048, 0, 0.3245], ["Rh", "4i", 0.3346, 0, 0.4464], ["Rh", "4i", 0.3366, 0, 0.1088]], "relaxed_in": "r²SCAN", "starting_structure": "a calculated one from the Alexandria database"}, "values": {"filled_shells": {"V 3d": {"electrons_per_atom": 3.8, "centre_eV": -2.37, "lower_mark_eV": -4.8, "upper_mark_eV": -0.5}, "Ni 3d": {"electrons_per_atom": 8.7, "centre_eV": -2.0, "lower_mark_eV": -4.1, "upper_mark_eV": -0.6}, "Rh 4d": {"electrons_per_atom": 8.2, "centre_eV": -3.06, "lower_mark_eV": -5.3, "upper_mark_eV": -0.7}}, "states_at_the_fermi_level_per_eV_per_atom": 1.13, "mean_states_per_eV_per_atom_in_ranges_from_the_fermi_level": {"−1.5 to 0 eV": 1.48, "−0.3 to 0 eV": 1.28, "0 to 0.3 eV": 1.0, "0 to 1.5 eV": 1.02}, "shares_at_the_fermi_level_percent": {"Rh 4d": 63, "Ni 3d": 23, "V 3d": 7, "the rest": 7}, "states_at_the_fermi_level_per_eV_per_atom_of_its_element": {"V 3d": 0.72, "Ni 3d": 1.19, "Rh 4d": 1.07}}, "ground_state": {"method": "r²SCAN", "program": "our DFT code", "energy_above_hull_meV_per_atom": 50, "magnetic_order": "ferrimagnetic", "kind_of_order_is_decided_in_this_method": false}, "notes_on_the_results": {"notes": ["Within 1.5 eV of the Fermi level the density of states, per eV and atom and averaged over about 0.1 eV, is highest (1.77) at the lower end of that range. Within 1.5 eV of the Fermi level it is lowest (0.84) at +0.55 eV.", "The remaining notes are on the crystal's structure and ground state.", "The magnetic order is undecided, since the lowest states are too close to rank with confidence."]}, "run_times": {"this_property": ["Our DFT code, r²SCAN single point with density of states (9 atoms, 605 k-points, 3,249-point k-mesh for the density of states, spin-polarised): 3.4 min on 16 vCPUs (AMD EPYC)."]}}